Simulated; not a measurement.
{"formula": "LaFe2C2", "space_group": "Fddd", "property": "relaxed structure and formation energy", "method": {"name": "r²SCAN", "program": "dft", "known_error": "On magnetic metals in our tests, it missed measured formation enthalpies by 0.08 eV per atom and volumes by 2% on average. Its competing phases and elements may have used any of our builds. Put on one zero, their energies agreed within 0.13 meV per atom in nine of ten, but about one magnetic run in fifty ended in another state."}, "notes": ["A learned potential took the relaxation's first steps, and DFT finished it. No distortion of lower symmetry was looked for, except any that an order of spins or orbitals brings, so the crystal may be unstable against one.", "The hull is built from a list of measured and predicted phases of these elements, in the same method. Most of those were relaxed by a learned potential and then loosely by DFT, which in a few left the potential's cell as it was.", "In our tests the cohesive energies of 22 transition metals missed by 0.4 eV per atom on average, and a compound carries its elements' errors in proportion.", "The states at the Fermi level are averaged over about 0.1 eV.", "The formation energy is relative to double hcp La, ferromagnetic bcc Fe and graphite.", "r²SCAN puts the magnetic metals Cr, Fe and Co too low in energy beside many of their compounds, so one that has been made can seem unstable, most of all where that element is among its competing phases. In our tests, the formation energies of CoSb, Co₂P, Zr₂Co, HfCo₂, FeGe, FeSi and Cr₃Si lay about 0.1 to 0.2 eV per atom above measured ones, but those of Pt's alloys with Cr or Fe (CrPt₃, FePt, FePt₃ and Fe₃Pt) lay about as far below.", "r²SCAN can give a metal moments that are too large, or that the real one lacks, and can choose the wrong order."], "caution": "Some of these results are doubtful; see the notes after them.", "values": {"formation_energy_eV_per_atom": -0.043, "energy_above_hull_meV_per_atom": 152, "cohesive_energy_eV_per_atom": 5.74, "band_gap_eV": 0.0, "states_at_fermi_level_per_eV_per_atom": 0.41, "unenhanced_sommerfeld_coefficient_mJ_per_K2_per_mol_of_atoms": 0.96, "density_g_per_cm3": 7.55, "volume_Å3_per_atom": 12.08, "magnetic_order": "antiferromagnetic", "kind_of_order_is_decided_in_this_method": false, "net_moment_μB_per_formula_unit": 0.0, "dimensions_of_bonding": 3, "is_polar": false, "nearest_neighbours_Å": {"Fe–C": 1.96, "La–C": 2.81}, "neighbours": {"La": "6 C (2 at 2.81 and 4 at 2.85 Å), 10 Fe (4 at 2.85, 4 at 3.23 and 2 at 3.43 Å) and 4 La at 3.52 Å [4 more C at 3.35 Å]", "Fe": "4 C (2 at 1.96 and 2 at 1.97 Å), 3 Fe (1 at 2.49 and 2 at 2.63 Å) and 5 La (2 at 2.85, 2 at 3.23 and 1 at 3.43 Å)", "C": "4 Fe (2 at 1.96 and 2 at 1.97 Å) and 3 La (1 at 2.81 and 2 at 2.85 Å)"}, "lowest_mixture_of_other_formulas": [{"formula": "LaC2", "space_group": "C2/c", "share_of_atoms": 0.6, "formation_energy_eV_per_atom": -0.324, "structure_is_from": "Alexandria"}, {"formula": "Fe", "share_of_atoms": 0.4}], "energy_above_that_mixture_meV_per_atom": 152}, "structure": {"origin_choice": 2, "cell": {"a": 5.968, "b": 8.663, "c": 9.347}, "sites": [["La", "8a", 0.125, 0.125, 0.125], ["Fe", "16g", 0.125, 0.125, 0.4919], ["C", "16f", 0.125, 0.4492, 0.125]], "relaxed_in": "r²SCAN", "before_relaxation": {"source": "a calculated one from the Alexandria database", "space_group": "Fddd", "origin_choice": 2, "cell": {"a": 5.916, "b": 8.617, "c": 9.442}, "sites": [["La", "8a", 0.125, 0.125, 0.125], ["Fe", "16g", 0.125, 0.125, 0.4937], ["C", "16f", 0.125, 0.4484, 0.125]]}}, "notes_on_the_results": {"notes": ["Through its 6 C, La shares edges with 4 La and 6 Fe, and corners with 4 La (La–C–La 154°) and 12 Fe. Through its 4 C, Fe shares edges with 3 La and 3 Fe, and corners with 6 La and 6 Fe (Fe–C–Fe 127 to 142°).", "Another structure of this formula, one from Alexandria in space group I4/mmm, lies 29 meV per atom below the crystal. That structure has a formation energy of −0.072 eV per atom and 12.3 Å³ per atom, and is listed with 5 atoms in its primitive cell. On its own mesh of k-points, that structure's gap is zero in r²SCAN.", "The LaC₂ in the mixture lies 2 meV per atom below a measured form, which is in space group I4/mmm (COD 4124622).", "The magnetic order is undecided, since the lowest states are too close to rank with confidence."]}, "run_times": {"relaxation_and_ground_state": ["The learned potential PET-OMat, first guess at the structure, which DFT may not use (10 atoms): 12 s on 4 vCPUs (Intel Xeon).", "r²SCAN single point, 11 runs (10 atoms): from 10 s (360 k-points, light settings) to 42 s (360 k-points, spin-polarised, light settings) on 4 vCPUs, summing to 4.6 min.", "r²SCAN single point, 9 runs (spin-polarised): from 10 s (10 atoms, 7×7×7 k-mesh, light settings) to 22 s (20 atoms, 180 k-points, light settings) on 16 vCPUs, summing to 2.5 min.", "r²SCAN relaxation, 7 runs (10 atoms): from 9 s (7×7×7 k-mesh, 6 steps) to 81 s (288 k-points, spin-polarised, 12 steps) on 16 vCPUs, summing to 3.9 min.", "r²SCAN single point with band energies (10 atoms, 720 k-points, bands at 546 k-points, spin-polarised): 50 s on 16 vCPUs (AMD EPYC).", "Together these used 2.2 vCPU-hours."]}}